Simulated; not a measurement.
{"formula": "Bi3Al5O12", "space_group": "Ia-3d", "property": "point defect", "of": {"defect": "interstitial Bi"}, "method": {"name": "r²SCAN supercell at one k-point, searched from several starting structures in PBEsol, corrected for its size, and set against HSE06's band edges", "program": "VASP 6.6.1, with our DFT code for the band edges and the permittivity, and pydefect 0.10.1 for the correction"}, "notes": ["The remaining notes are on the crystal's structure and ground state.", "With spin–orbit coupling a gap in r²SCAN is usually too narrow, so it needn't be nearer the real one than the gap without."], "caution": "Some of these results are doubtful; see the notes after them.", "structure": {"cell": {"a": 12.269}, "sites": [["Bi", "24c", 0.125, 0, 0.25], ["Al", "16a", 0, 0, 0], ["Al", "24d", 0.375, 0, 0.25], ["O", "96h", 0.0343, 0.0464, 0.6468]], "relaxed_in": "r²SCAN", "starting_structure": "a calculated one from the Alexandria database"}, "values": {"host_band_gap_eV": 4.36, "stable_charges": null, "transition_levels": [{"charges": "+4/+3", "above_valence_band_eV": 0.37, "below_conduction_band_eV": 3.99}, {"charges": "+3/+1", "above_valence_band_eV": 2.85, "below_conduction_band_eV": 1.51}, {"charges": "+1/-1", "above_valence_band_eV": 2.9, "below_conduction_band_eV": 1.46}, {"charges": "-1/-3", "above_valence_band_eV": 3.18, "below_conduction_band_eV": 1.19}], "formation_energy_with_fermi_level_at_valence_band_top_eV": {"+4": -0.03, "+3": 0.34, "+2": 3.62, "+1": 6.05, "0": 9.15, "-1": 11.85, "-2": 15.27, "-3": 18.2}, "formation_energy_with_fermi_level_in_mid_gap_eV": 6.89, "growth_for_these_energies": {"favours_the_defect": "most", "chemical_potentials_from_elements_at_0_K_eV": {"Bi": 0.0}, "in_equilibrium_with": ["the phases into which the crystal would decompose, in its place", "elemental Bi"]}, "opposite_growth": {"chemical_potentials_from_elements_at_0_K_eV": {"Bi": -1.56}, "in_equilibrium_with": ["the phases into which the crystal would decompose, in its place", "O₂ gas at 1000 K and 1 bar", "solid Bi₂O₃ from the Materials Project"], "adds_to_formation_energy_eV": 1.56}, "unpaired_electrons": {"+4": 1, "+3": 0, "+1": 0, "-1": 0, "-3": 0}, "capture_of_a_carrier": {"charge_before": 1, "captures": "hole", "zero_phonon_line_eV": 2.43, "relaxation_energy_eV": 1.81, "mean_phonon_energy_meV": null, "huang_rhys_factor": null, "classical_barrier_to_nonradiative_capture_eV": null, "emission_peak_if_radiative_eV": null, "emission_width_at_300_K_eV": null}}, "ground_state": {"method": "r²SCAN", "program": "our DFT code", "energy_above_hull_meV_per_atom": 59, "magnetic_order": "none"}, "notes_on_the_results": {"notes": ["Charges from +5 to −3 were calculated, in a supercell of 80 atoms whose images lie 10.6 Å apart. There, at one mean-value k-point, away from Γ, VASP relaxed 29 defect structures with PBEsol, and then, with r²SCAN, the best at each charge that the defect held. A relaxation stops, often at its first step in the second functional, once it is predicted to gain under 4 meV more in the first or 8 meV in the second, and that gain is counted. One that runs out of steps may have up to 50 meV left. The size correction (after Kumagai and Oba) uses a static permittivity of 35.", "Aligned by the mean electrostatic potential, HSE06's valence-band top lies 0.57 eV below r²SCAN's, and its conduction-band bottom 0.14 eV above r²SCAN's, whose gap is 3.65 eV with the supercell's settings. These values leave out spin–orbit coupling, which narrows the ground state's gap by 0.53 eV. Unless it is said below, a deep level stays put while those edges move, so its depth changes by that edge's shift.", "The level (+3/+1) takes more than one electron at once (negative U), and there the charge +2 lies 0.42 eV higher. The level (+1/−1) takes more than one electron at once (negative U), and there the charge 0 lies 0.20 eV higher. The level (−1/−3) takes more than one electron at once (negative U), and there the charge −2 lies 0.24 eV higher.", "At a charge of +3, it has 5 O at 2.08 to 2.52 Å, and one Al atom has moved 1.7 Å away from it. At a charge of +4, with one unpaired electron and 65% of the atoms' spin on five O and one Bi, it has 5 O at 2.03 to 2.45 Å, and one Al atom has moved 1.6 Å away from it. At a charge of +1, it has 4 O at 2.24 to 2.30 Å and 1 Bi at 2.69 Å, and one Bi atom has moved 1.3 Å away from it. At a charge of −1, it has 6 O at 2.21 to 2.54 Å, and 2 Bi atoms have moved 0.9 Å away from it. At a charge of −3, it has 6 O at 2.38 Å and 2 Al at 2.82 Å, and 3 Bi atoms have moved 0.8 Å away from it.", "These energies put the crystal 59 meV per atom above its competing phases of other formulas, so it is taken as level with them, which narrows the chemical potentials' range or fixes them.", "At a charge of +1 the defect can capture a hole from the valence-band top, which frees 2.43 eV. The atoms then rearrange, by 89.2 amu^½ Å in mass-weighted distance, and give 1.81 eV to phonons, so the emission peaks at 0.63 eV. Of that relaxation, 0.34 eV is the correction for the cell's size, mostly for the ions' polarisation beyond it. The motion and its forces are only those within the cell. An atom moves by 1.5 Å or more, so that distance is too long if a like site lies nearer. By the forces that set off that motion, the phonons' mean energy is 25 meV, and so the Huang–Rhys factor is 73. That makes the band 0.50 eV wide at half its height in the cold, and 0.75 eV at 300 K. The two states' parabolas cross 0.05 eV up, which is the classical barrier to capture without light. Any error in HSE06's gap passes into these energies. This capture is at the level (+2/+1), 2.43 eV above the valence-band top and 1.93 eV below the conduction-band bottom. That isn't among the levels above, since the state at a charge of +2 misses being stable by 0.42 eV where it comes nearest. In that state, with one unpaired electron and 49% of the atoms' spin on one Bi, it has 4 O at 2.18 to 2.46 Å, and one Al atom has moved 1.7 Å away from it. One pair of parabolas doesn't describe so long a move, so the phonons' energy, the Huang–Rhys factor and the barrier can't be trusted. By these energies so much of what the capture frees goes to phonons that it would hardly give light, so its peak and width are only for information. In our tests in GaN, this method's emission peaks were 0.15 to 0.9 eV too low.", "A separate search, for the crystal's doping limits, found this defect lower, with a formation energy at the valence-band top of −0.40 eV at a charge of +5. So which charges are stable isn't settled, nor is any level or energy that this undercuts.", "These numbers aren't settled, and are only for information. The charges that came out stable are +4, +3, +1, −1 and −3. With the Fermi level at the valence-band top, the formation energy came out at 0.72 eV at a charge of +5.", "O₂ is taken as no richer than at 1000 K and 1 bar, and all else is at 0 K. With the Fermi level less than 0.01 eV above the valence-band top its energy is below zero, so it would form until it had pushed the Fermi level back. No growth is in equilibrium with so unstable a crystal. Its own atoms' chemical potentials are on average 0.06 eV higher than those that are used, and one element's may be many times that, which would shift the formation energies, but not the levels.", "The size correction reaches 2.0 eV, so the energy at a charge of +4 is less sure. The level (+4/+3) lies inside r²SCAN's own valence band, and would leave the gap if it moved with that edge to HSE06's. Each charge's spin was chosen at a k-point that splits degenerate levels, and in PBEsol unless another came close there, so a higher one may be the true one. Only its likeliest places were calculated, so a lower one may have been missed. Only the nearest neighbours are listed, so longer bonds may be left out. In such a compound of Bi, HSE06's gap may be too wide as well as too narrow, and the levels' depths err with it. The edges' error also passes into the formation energies of charged states, and of those with a shallow or localised carrier.", "The remaining notes are on the crystal's structure and ground state.", "The ground state's band edges weren't searched for again with spin–orbit coupling, so its gap with that may be too wide.", "Without spin–orbit coupling, a wide gap in r²SCAN of an oxide of Bi is typically within about 10% of the measured edge of absorption."], "on_the_method": {"known_error": "This sort of defect wasn't checked systematically, but donors' levels deeper than 0.1 eV were 0.4 eV from measured ones on average, and anion vacancies' 0.6 eV; formation energies were 0.5 eV off for Schottky and Frenkel pairs, nearly all in halides, and a like calculation of neutral oxygen vacancies was 0.8 eV off."}}, "run_times": {"this_property": ["Our DFT code, r²SCAN single point (80 atoms, 3×3×3 k-mesh): 10 s on 16 vCPUs (AMD EPYC).", "Our DFT code, HSE06 single point (80 atoms, 2×2×2 k-mesh): 2.2 min on 32 vCPUs (AMD EPYC).", "Our DFT code, r²SCAN single point with band energies (80 atoms, 3×3×3 k-mesh, bands at 4 k-points): 12 s on 16 vCPUs (AMD EPYC).", "Our DFT code, r²SCAN DFPT Γ-point phonons, permittivity and Born charges with their ground state (80 atoms, 3×3×3 k-mesh, further k-points of its own for the field's response): 4.6 min on 16 vCPUs (AMD EPYC).", "pydefect, finite-size charge corrections, 38 runs: 2 to 3 s each on 4 vCPUs, summing to 81 s.", "Its runs, timed or not, include those on the perfect crystal, and any on an element, but not those behind its hull of competing phases."]}}